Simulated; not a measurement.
{"material": "amorphous SiO₂/largely crystalline HfO₂ with an oxide layer of 75% Nd and 25% Dy", "family": "dipole layers between amorphous silica and largely crystalline hafnia", "design": {"dopant": "Dy", "codopant": "Nd", "share": 75}, "added_cations_1e14_per_cm2": {"Dy": 1.81, "Nd": 5.44}, "method": "Learned potentials made this structure. NEP89 quenched the two films, and PET-MAD relaxed them, and then, with every mass set to 25 u, melted the middle of the stack at 5000 K, held it at 3200 K for 4.5 ps, cooled it to 1400 K in 9 ps and then to 100 K, and relaxed it. r²SCAN in our DFT code at 500 eV (PAW, Γ point, dipole correction) then relaxed it for up to 12 steps, towards 0.12 eV/Å. Atoms tagged 0 stayed where the potentials put them, and those tagged 2 moved as one body. The undoped stacks' and crystalline oxides' values were calculated beforehand in our DFT code, with the same PAW files. A threshold shift is the vacuum step of a blank, which is the same stack with a layer of HfO₂, less this stack's. The learned potential is poor for open 4f shells, so it melted Y in place of Dy, and only the DFT relaxation tells the two apart. There Dy is trivalent, with its 4f electrons held in the core, so their levels are left out of the gap. The learned potential is poor for open 4f shells, so it melted La in place of Nd, and only the DFT relaxation tells the two apart. There Nd is trivalent, with its 4f electrons held in the core, so their levels are left out of the gap.", "check_against_measurements": "This method missed its check: for six elements, differences between mean shifts were 0.32 V off, where 0.25 was allowed and predicting no change gives 0.44. That supports a large change's direction, and not its size. The other quantities are unchecked. Measured with Dy alone, in other stacks: about −0.25 V from a 1 nm cap, of which an unknown share reached the interface (Van Elshocht et al., Journal of Vacuum Science and Technology B 27, 209, 2009). No measured shift was compared for Nd.", "limits": "There is no silicon channel, gate metal or fixed charge, and the layer was put at the interface by hand. The potentials have no explicit long-range electrostatics. PET-MAD's energies favour large dipoles more than r²SCAN's do, so it probably exaggerates differences between layers. The slab's free faces can set its gap. The melt's height is fixed by an assumed volume for each oxide, which the added thickness mostly repeats.", "note": "This is one small glass. Its step scatters from glass to glass by 0.6 to 1.2 V, depending on the layer, so only the mean of many is a prediction. A state's shares are as our DFT code divides it among the atoms, and another division would give other shares.", "caution": "Some of these results are doubtful; see the notes after them.", "zero_of_the_shifts": "The blank only adds HfO₂ to HfO₂, which should shift nothing, yet its vacuum step lies 0.26 ± 0.05 V from that of the stack with no layer, for an unknown cause. So the zero of these shifts is unsure by about that much, and those from the blank were mostly more negative than the measured ones.", "threshold_shift_of_all_cells_V": {"mean": -0.584, "standard_error": 0.072, "cells": 128, "mean_from_the_stack_with_no_layer": -0.319}, "r2SCAN": {"vacuum_step_hafnia_less_silica_eV": -0.689, "slab_gap_eV": 3.896, "highest_filled_state_shares": {"O": 0.95, "Si": 0.01, "Hf": 0.03, "Nd": 0.0, "Dy": 0.0}, "lowest_empty_state_shares": {"O": 0.43, "Si": 0.0, "Hf": 0.3, "Nd": 0.26, "Dy": 0.0}, "threshold_shift_V": -0.318, "largest_force_left_eV_per_angstrom": 0.524, "dopants": {"Dy": {"effective_coordination_number": 5.33, "oxygen_bond_angstrom": 2.261, "share_of_its_oxygens_on_Si": 0.55, "share_of_its_oxygens_on_Hf": 0.45}, "Nd": {"effective_coordination_number": 5.15, "oxygen_bond_angstrom": 2.366, "share_of_its_oxygens_on_Si": 0.33, "share_of_its_oxygens_on_Hf": 0.67}}, "Si_O_Si_bridges": 41, "oxygens_on_one_Si": 14, "O_O_bonds": 0}, "structure_from_the_learned_potentials": {"cell_angstrom": [10.5, 10.5, 29.0], "elements": "O Si O Si O O O O O O Si O Si O O O O Si O Si O O O Si O O Si O O O O Si Si Si O O Si O Si O O O O O O O Si Si Si O Si O Si Si O Si O O O O Si O Si Si O O O O O O Si O O Hf O O Hf Hf Hf Hf O Hf O O Hf O Hf Hf Hf Hf O Hf O O O Hf O O Hf Hf O O O O O O O O O O O Hf Hf O O O O O Hf O Hf Hf O Hf Hf O O O Hf O O O O O O O Hf O O O O O O O O O Nd O O Dy O O O Nd Nd Nd O O Dy Nd O O O Nd", "tags": "01110011101001001010010001100110000011100011000111010000011110111111101121121222211212222111122112211222212212121121222121121112222112111112121111111111111111111111", "positions_angstrom": [[3.092, 1.121, 7.515], [9.981, 0.032, 15.903], [5.518, 5.808, 9.416], [9.943, 8.922, 11.483], [2.183, 6.984, 5.724], [3.866, 6.94, 7.765], [1.668, 2.245, 9.497], [10.1, 8.215, 9.996], [3.088, 1.168, 11.466], [9.058, 6.115, 8.433], [3.233, 10.199, 10.644], [5.565, 9.463, 7.357], [1.804, 0.98, 8.481], [0.178, 5.71, 10.412], [3.583, 2.873, 5.701], [0.832, 9.074, 6.363], [9.196, 2.168, 10.23], [8.568, 6.41, 6.923], [2.048, 10.217, 9.52], [7.041, 9.083, 7.919], [3.903, 4.361, 7.998], [0.8, 6.417, 16.153], [1.005, 6.893, 8.036], [4.42, 4.039, 6.484], [9.868, 6.897, 6.034], [6.686, 5.866, 11.847], [6.175, 0.028, 10.27], [9.535, 0.22, 5.355], [8.294, 2.97, 7.984], [0.569, 1.748, 11.913], [4.621, 10.296, 9.858], [8.001, 0.454, 5.887], [0.483, 0.132, 6.089], [3.167, 1.306, 5.91], [6.786, 10.088, 5.149], [8.024, 4.979, 6.3], [2.153, 8.85, 13.056], [7.352, 3.978, 10.244], [7.827, 3.129, 13.887], [7.524, 7.674, 7.165], [7.779, 2.079, 5.709], [0.487, 0.898, 7.536], [6.975, 9.265, 9.549], [6.253, 3.182, 13.496], [7.997, 10.326, 7.416], [5.934, 3.531, 6.691], [3.774, 6.914, 6.12], [7.842, 2.606, 9.487], [1.863, 2.24, 11.101], [3.227, 9.055, 11.778], [7.532, 3.424, 6.633], [3.719, 5.468, 12.972], [3.947, 5.738, 8.871], [5.308, 9.598, 5.76], [4.627, 8.132, 5.409], [0.841, 7.464, 6.512], [4.285, 0.281, 5.343], [6.716, 1.448, 9.641], [6.162, 0.139, 11.889], [9.146, 10.384, 11.519], [9.505, 1.473, 11.652], [4.343, 5.45, 5.656], [10.39, 6.734, 9.234], [6.102, 4.948, 10.659], [8.598, 2.213, 12.753], [2.31, 6.616, 18.17], [2.307, 3.66, 11.649], [3.071, 5.74, 10.232], [8.32, 4.697, 13.905], [1.712, 0.873, 5.278], [3.434, 4.808, 11.55], [4.837, 4.004, 11.145], [3.642, 2.955, 21.844], [4.628, 4.48, 16.907], [8.016, 3.086, 18.037], [8.843, 8.202, 23.798], [2.191, 5.886, 14.822], [10.14, 2.95, 23.427], [2.228, 8.203, 22.326], [4.892, 2.951, 23.428], [6.363, 9.951, 22.036], [0.699, 7.886, 17.614], [2.722, 9.719, 14.304], [8.892, 6.45, 21.841], [3.414, 9.631, 19.385], [8.842, 1.204, 23.798], [10.139, 6.45, 23.426], [10.141, 9.95, 23.427], [7.476, 1.201, 22.323], [1.361, 2.743, 15.385], [2.411, 8.133, 20.296], [8.954, 2.798, 19.733], [0.261, 1.107, 14.959], [8.892, 9.95, 21.841], [3.594, 8.204, 23.802], [8.59, 6.566, 19.593], [4.272, 10.01, 17.468], [3.593, 4.708, 23.802], [2.227, 4.704, 22.327], [3.542, 6.461, 19.73], [0.221, 9.093, 16.085], [0.784, 4.701, 23.849], [3.593, 1.204, 23.801], [8.843, 4.702, 23.799], [1.114, 6.453, 22.038], [1.88, 7.351, 13.512], [8.893, 2.951, 21.84], [6.036, 8.2, 23.846], [6.505, 7.625, 14.763], [6.365, 2.95, 22.038], [8.198, 2.599, 15.33], [4.891, 9.95, 23.428], [3.492, 0.36, 15.771], [0.155, 3.671, 16.706], [6.035, 1.201, 23.849], [10.186, 5.872, 18.515], [1.114, 2.951, 22.039], [1.114, 9.953, 22.038], [7.478, 4.701, 22.323], [10.007, 0.891, 19.944], [2.226, 1.202, 22.327], [1.269, 4.698, 18.145], [5.39, 0.413, 14.883], [7.476, 8.202, 22.323], [8.584, 9.936, 19.581], [2.427, 4.725, 20.071], [7.597, 8.234, 20.265], [3.642, 9.952, 21.843], [4.89, 6.45, 23.427], [6.363, 6.45, 22.036], [3.643, 6.454, 21.842], [7.292, 9.894, 18.06], [4.948, 2.57, 17.547], [0.785, 8.201, 23.85], [7.466, 1.322, 20.167], [2.8, 1.101, 19.876], [1.024, 1.13, 18.607], [0.442, 3.081, 19.157], [4.747, 8.044, 19.209], [0.785, 1.2, 23.851], [3.245, 2.058, 14.601], [6.035, 4.7, 23.849], [4.823, 5.063, 18.797], [6.3, 4.65, 15.902], [2.62, 4.177, 16.619], [7.556, 6.524, 17.924], [9.117, 5.658, 12.0], [9.837, 0.647, 17.431], [0.795, 9.326, 12.268], [5.767, 5.692, 14.037], [2.134, 1.441, 16.914], [9.008, 7.954, 12.39], [1.7, 9.621, 18.345], [6.058, 8.136, 17.261], [7.324, 9.337, 13.64], [8.636, 4.793, 16.498], [1.234, 4.311, 14.142], [7.971, 4.67, 20.224], [4.816, 1.654, 13.135], [4.811, 2.808, 19.785], [9.753, 8.364, 18.942], [4.097, 6.052, 15.575], [8.461, 10.275, 15.334], [7.004, 1.354, 16.818]]}, "structure_after_r2SCAN": {"cell_angstrom": [10.5, 10.5, 29.0], "elements": "O Si O Si O O O O O O Si O Si O O O O Si O Si O O O Si O O Si O O O O Si Si Si O O Si O Si O O O O O O O Si Si Si O Si O Si Si O Si O O O O Si O Si Si O O O O O O Si O O Hf O O Hf Hf Hf Hf O Hf O O Hf O Hf Hf Hf Hf O Hf O O O Hf O O Hf Hf O O O O O O O O O O O Hf Hf O O O O O Hf O Hf Hf O Hf Hf O O O Hf O O O O O O O Hf O O O O O O O O O Nd O O Dy O O O Nd Nd Nd O O Dy Nd O O O Nd", "tags": "01110011101001001010010001100110000011100011000111010000011110111111101121121222211212222111122112211222212212121121222121121112222112111112121111111111111111111111", "positions_angstrom": [[3.092, 1.121, 7.515], [9.907, -0.394, 15.436], [5.537, 5.798, 9.378], [9.954, 8.759, 11.515], [2.183, 6.984, 5.724], [3.866, 6.94, 7.765], [1.682, 2.258, 9.445], [10.161, 8.172, 9.996], [3.1, 1.094, 11.41], [9.058, 6.115, 8.433], [3.214, 10.113, 10.6], [5.565, 9.463, 7.357], [1.804, 0.98, 8.481], [0.101, 5.644, 10.433], [3.583, 2.873, 5.701], [0.832, 9.074, 6.363], [9.202, 1.9, 10.054], [8.568, 6.41, 6.923], [2.024, 10.194, 9.491], [7.041, 9.083, 7.919], [3.903, 4.361, 7.998], [0.449, 6.017, 15.769], [1.005, 6.893, 8.036], [4.42, 4.039, 6.484], [9.868, 6.897, 6.034], [6.691, 5.783, 11.806], [6.147, -0.043, 10.241], [9.535, 0.22, 5.355], [8.294, 2.97, 7.984], [0.591, 1.581, 11.787], [4.602, 10.198, 9.811], [8.001, 0.454, 5.887], [0.483, 0.132, 6.089], [3.167, 1.306, 5.91], [6.786, 10.088, 5.149], [8.024, 4.979, 6.3], [2.217, 8.789, 13.112], [7.374, 3.891, 10.232], [7.672, 2.847, 13.63], [7.524, 7.674, 7.165], [7.779, 2.079, 5.709], [0.487, 0.898, 7.536], [6.984, 9.217, 9.538], [6.146, 2.843, 13.114], [7.997, 10.326, 7.416], [5.934, 3.531, 6.691], [3.774, 6.914, 6.12], [7.838, 2.506, 9.459], [1.877, 2.162, 11.037], [3.201, 8.978, 11.739], [7.532, 3.424, 6.633], [3.606, 5.324, 12.922], [3.947, 5.738, 8.871], [5.308, 9.598, 5.76], [4.627, 8.132, 5.409], [0.841, 7.464, 6.512], [4.285, 0.281, 5.343], [6.655, 1.395, 9.626], [6.143, -0.053, 11.854], [9.17, 10.22, 11.532], [9.527, 1.306, 11.524], [4.343, 5.45, 5.656], [10.39, 6.69, 9.251], [6.114, 4.891, 10.595], [8.668, 2.272, 12.472], [1.853, 6.02, 17.902], [2.291, 3.587, 11.553], [3.045, 5.752, 10.207], [8.063, 4.44, 13.86], [1.712, 0.873, 5.278], [3.396, 4.738, 11.463], [4.81, 4.004, 11.035], [3.269, 2.223, 21.515], [4.284, 3.6, 16.49], [7.702, 2.442, 17.742], [8.47, 7.469, 23.47], [2.097, 5.556, 14.721], [9.766, 2.218, 23.098], [1.855, 7.47, 21.997], [4.518, 2.218, 23.099], [5.99, 9.218, 21.707], [0.37, 7.399, 17.242], [2.824, 9.887, 14.148], [8.519, 5.718, 21.512], [3.07, 8.918, 19.177], [8.469, 0.471, 23.469], [9.766, 5.718, 23.097], [9.768, 9.217, 23.098], [7.103, 0.468, 21.994], [1.174, 2.406, 15.104], [2.048, 7.403, 19.987], [8.594, 2.088, 19.428], [0.188, 0.72, 14.547], [8.518, 9.217, 21.512], [3.22, 7.471, 23.473], [8.175, 5.839, 19.275], [3.983, 9.343, 17.309], [3.22, 3.975, 23.474], [1.854, 3.972, 21.998], [3.168, 5.721, 19.382], [0.137, 8.686, 15.71], [0.41, 3.969, 23.52], [3.22, 0.472, 23.472], [8.47, 3.97, 23.47], [0.741, 5.72, 21.709], [2.151, 7.339, 13.753], [8.52, 2.219, 21.511], [5.663, 7.468, 23.518], [6.305, 7.2, 14.655], [5.992, 2.218, 21.709], [7.994, 2.131, 14.992], [4.518, 9.218, 23.099], [3.585, 0.199, 15.925], [-0.141, 3.135, 16.36], [5.662, 0.468, 23.52], [9.714, 5.105, 18.202], [0.741, 2.219, 21.71], [0.741, 9.22, 21.71], [7.104, 3.968, 21.994], [9.601, 0.16, 19.512], [1.853, 0.47, 21.998], [0.878, 4.083, 17.915], [5.418, 0.036, 14.795], [7.103, 7.469, 21.995], [8.18, 9.188, 19.272], [1.944, 4.089, 19.783], [7.203, 7.515, 19.939], [3.269, 9.22, 21.514], [4.517, 5.718, 23.098], [5.99, 5.718, 21.707], [3.27, 5.721, 21.514], [7.047, 9.186, 17.652], [4.706, 1.612, 17.176], [0.412, 7.469, 23.522], [7.05, 0.614, 19.828], [2.49, 0.428, 19.594], [0.699, 0.509, 18.284], [0.054, 2.407, 18.858], [4.368, 7.279, 18.906], [0.412, 0.468, 23.522], [3.416, 2.09, 14.767], [5.662, 3.967, 23.52], [4.336, 4.074, 18.494], [6.003, 3.96, 15.666], [2.254, 3.835, 16.368], [7.113, 5.829, 17.641], [9.032, 5.447, 12.02], [9.638, 0.22, 16.941], [0.786, 9.068, 12.361], [5.631, 5.276, 13.942], [1.901, 1.055, 16.703], [8.961, 7.735, 12.309], [1.376, 9.025, 18.09], [5.658, 7.471, 16.956], [7.092, 8.852, 13.392], [8.282, 4.178, 16.315], [1.142, 4.012, 13.9], [7.546, 3.945, 19.913], [4.71, 1.274, 13.159], [4.572, 2.009, 19.473], [9.371, 7.675, 18.557], [3.981, 5.547, 15.573], [8.401, 9.835, 14.844], [7.049, 0.676, 16.455]]}, "notes_on_the_results": {"known_limit": "Where our DFT code holds a lanthanide's 4f shell in the core, it uses pslibrary's PAW files with an added f projector. That projector was set by agreement with VASP, so a repeat in VASP isn't wholly independent. "}, "run_times": ["melt and quench of 2 cells with the learned potential PET-MAD, 64 runs (164 atoms): 2,217 to 6,336 s each on 4 vCPUs (AMD EPYC, Intel Xeon).", "r²SCAN relaxation in our DFT code, 128 runs (164 atoms): 153 to 1,060 s each on 16 vCPUs (AMD EPYC, Intel Xeon).", "HSE06 single point in our DFT code, 4 runs (164 atoms): 430 to 1,171 s each on 16 vCPUs (AMD EPYC, Intel Xeon)."]}